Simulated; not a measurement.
{"formula": "HfAl2Si", "space_group": "Cmcm", "property": "electric field gradients and quadrupole couplings", "method": {"name": "r²SCAN", "program": "dft", "known_error": "In our tests on 74 crystals, 83 quadrupole couplings of various elements lay typically 10% from the measured ones, and within 25% four times in five, though small ones can be far off."}, "notes": ["The gradients are for atoms at rest. Vzz is the tensor's principal value of largest size. A coupling is the size of eQVzz/h, for the isotope's tabulated quadrupole moment Q (Stone, IAEA, INDC(NDS)-0833, 2021).", "Spin–orbit coupling is left out, which can move the gradients at and beside Hf. In our tests it moved some heavy elements' by next to nothing, and Bi's in Bi₂Se₃ by over half."], "caution": "Some of these results are doubtful; see the notes after them.", "values": {"sites": {"Hf": {"Vzz_1e21_V_per_m2": -11.9, "asymmetry": 0.93, "isotope": "177Hf", "quadrupole_coupling_size_MHz": 968, "highest_NQR_line_MHz": 188}, "Al": {"Vzz_1e21_V_per_m2": 0.32, "asymmetry": 0.63, "Vzz_axis": "at 47° to its shortest bond (to Si)", "isotope": "27Al", "quadrupole_coupling_size_MHz": 1.14, "highest_NQR_line_MHz": 0.321}, "Si": {"Vzz_1e21_V_per_m2": 4.29, "asymmetry": 0.4}}}, "structure": {"cell": {"a": 3.747, "b": 9.376, "c": 7.433}, "sites": [["Hf", "4c", 0, 0.0584, 0.25], ["Al", "8f", 0, 0.3661, 0.0526], ["Si", "4c", 0, 0.7665, 0.25]], "relaxed_in": "r²SCAN", "starting_structure": "a calculated one from the Alexandria database"}, "ground_state": {"method": "r²SCAN", "program": "dft", "energy_above_hull_meV_per_atom": 85, "magnetic_order": "none"}, "notes_on_the_results": {"notes": ["By Löwdin's projections, Al's p orbital along the axis of Vzz holds 0.71 electrons, and the two across it 0.73 each on average. These counts move charge from anions to cations, so they compare only between sites with like neighbours, and to about 0.03 electron. In our tests an imbalance of under 0.2 electron followed the gradient poorly.", "At Hf and Si, a coarser mesh of k-points may change the gradient by up to a quarter, or by 0.04 × 10²¹ V/m² where it is small.", "Where the asymmetry is near 1, Vzz's sign and axis say little."]}, "run_times": {"this_property": ["r²SCAN single point with electric field gradients, 2 runs (8 atoms): 9 s (1,512 k-points) and 15 s (3,456 k-points) on 16 vCPUs (AMD EPYC).", "r²SCAN single point (8 atoms, 800 k-points): 27 s on 4 vCPUs (AMD EPYC).", "Together these used 8.2 vCPU-minutes."]}}